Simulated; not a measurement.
{"formula": "Hf2MoIr", "space_group": "P4/mmm", "property": "orbital make-up of the electronic states", "method": {"name": "r²SCAN, with Löwdin's projections of the states", "program": "our DFT code", "known_error": "In our tests on 61 crystals, our DFT code and VASP agreed within 0.05 eV on a centre and 1 point on a share nine times in ten, but another choice of orbitals often changes a share by 10 to 60% of itself, and typically moves a centre by 0.1 eV, or by 0.3 for an early metal's d and 0.7 for a metal's p."}, "notes": ["Our DFT code projects the states on free atoms' orbitals, made orthogonal by Löwdin's method, and our own script averages over energy, so counts and shares are approximate.", "A shell's centre is the mean energy of the middle 80% of its filled states, over all its element's atoms, and its marks are the means around their 10% and 90% points. Its count includes its share of the bonds, so a formally empty shell has one too.", "Energies are from the Fermi level, and states are counted down to −12 eV, or −17 for Hf 5d and Mo 4d. A shell may have gaps between its marks, so its centre is a mean and needn't be a level. Weight in a distant band can pull a mark far out, and the centre too.", "Densities of states are of both spins, and are converged to about 5%, except beside narrow peaks and in dips. Those at the Fermi level are averaged over about 0.1 eV, so beside a steep edge they take in its tail.", "The rest of the states lies in shells that aren't named, such as most elements' outer s, or in no orbital, as between the atoms. Most metals' empty p shells aren't projected on, so their neighbours' counts and shares take in part of that weight.", "These states are calculated without spin–orbit coupling, which would split Hf 5d and Ir 5d."], "caution": "The crystal's structure or ground state is in some doubt; see the notes after the results.", "values": {"filled_shells": {"Hf 5d": {"electrons_per_atom": 3.0, "centre_eV": -2.4, "lower_mark_eV": -4.7, "upper_mark_eV": -0.5}, "Mo 4d": {"electrons_per_atom": 5.4, "centre_eV": -1.57, "lower_mark_eV": -3.5, "upper_mark_eV": -0.4}, "Ir 5d": {"electrons_per_atom": 8.0, "centre_eV": -3.26, "lower_mark_eV": -4.7, "upper_mark_eV": -1.4}}, "states_at_the_fermi_level_per_eV_per_atom": 0.75, "mean_states_per_eV_per_atom_in_ranges_from_the_fermi_level": {"−1.5 to 0 eV": 1.07, "−0.3 to 0 eV": 0.78, "0 to 0.3 eV": 0.76, "0 to 1.5 eV": 0.5}, "shares_at_the_fermi_level_percent": {"Mo 4d": 40, "Hf 5d": 27, "Ir 5d": 20, "the rest": 13}, "states_at_the_fermi_level_per_eV_per_atom_of_its_element": {"Hf 5d": 0.41, "Mo 4d": 1.2, "Ir 5d": 0.59}}, "structure": {"cell": {"a": 3.281, "c": 6.569}, "sites": [["Hf", "2g", 0, 0, 0.2496], ["Mo", "1c", 0.5, 0.5, 0], ["Ir", "1d", 0.5, 0.5, 0.5]], "relaxed_in": "r²SCAN", "starting_structure": "a calculated one from the Alexandria database"}, "ground_state": {"method": "r²SCAN", "program": "our DFT code", "energy_above_hull_meV_per_atom": 65, "magnetic_order": "none"}, "notes_on_the_results": {"notes": ["Within 1.5 eV of the Fermi level the density of states, per eV and atom and averaged over about 0.1 eV, is highest (1.27) at −1.45 eV. Within 1.5 eV of the Fermi level it is lowest (0.32) at +0.60 eV.", "The remaining notes are on the crystal's structure and ground state.", "Another structure of this formula, one from the Materials Project in space group Fm-3m, lies 53 meV per atom below the crystal."]}, "run_times": {"this_property": ["Our DFT code, r²SCAN single point with density of states (4 atoms, 726 k-points, 4,000-point k-mesh for the density of states): 53 s on 4 vCPUs (Intel Xeon)."]}}